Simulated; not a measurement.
{"formula": "RbAcMnSe3", "space_group": "P2_1/m", "property": "orbital make-up of the electronic states", "method": {"name": "r²SCAN+rVV10, with Löwdin's projections of the states", "program": "our DFT code", "known_error": "In our tests on 61 crystals, our DFT code and VASP agreed within 0.05 eV on a centre and 1 point on a share nine times in ten, but another choice of orbitals often changes a share by 10 to 60% of itself, and typically moves a centre by 0.1 eV, or by 0.3 for an early metal's d and 0.7 for a metal's p."}, "notes": ["Our DFT code projects the states on free atoms' orbitals, made orthogonal by Löwdin's method, and our own script averages over energy, so counts and shares are approximate.", "A shell's centre is the mean energy of the middle 80% of its filled states, over all its element's atoms, and its marks are the means around their 10% and 90% points. Its count includes its share of the bonds, so a formally empty shell has one too.", "Energies are from the valence-band top, and states are counted down to −12 eV, or −17 for Rb 4p, Ac 6d and Se 4p. A shell may have gaps between its marks, so its centre is a mean and needn't be a level. Weight in a distant band can pull a mark far out, and the centre too.", "The shares of the highest filled and the lowest empty state are means over any states that are degenerate with them. Those within 0.3 eV can differ, since a flatter band nearby can outweigh that state.", "The rest of the states lies in shells that aren't named, such as most elements' outer s, or in no orbital, as between the atoms. Most metals' empty p shells aren't projected on, so their neighbours' counts and shares take in part of that weight.", "The d shell of Ac is wide enough to take in part of the neighbours' states, so its weight in the filled states can be too high.", "The f shell of Ac is empty in the free atom, so its count is mixed in from other states, and its weight in the filled states depends much on the projection.", "r²SCAN puts the empty f levels of Ac too low, so their share of the lowest empty states can be too high.", "These states are calculated without spin–orbit coupling, which would split Rb 4p and Se 4p.", "The remaining notes are on the crystal's structure and ground state.", "Without a U, the gap in r²SCAN+rVV10 of a compound with moments on an open d shell can be several times too narrow.", "r²SCAN+rVV10 can choose the wrong magnetic order, or give one to a crystal that really has none."], "values": {"filled_shells": {"Rb 4p": {"electrons_per_atom": 6.0, "centre_eV": -10.31, "lower_mark_eV": -10.6, "upper_mark_eV": -10.2}, "Mn 3d": {"electrons_per_atom": 5.4, "centre_eV": -2.56, "lower_mark_eV": -3.6, "upper_mark_eV": -0.7}, "Ac 6d": {"electrons_per_atom": 1.8, "centre_eV": null, "lower_mark_eV": null, "upper_mark_eV": -0.9}, "Ac 5f": {"electrons_per_atom": 0.5, "centre_eV": -1.97, "lower_mark_eV": -9.9, "upper_mark_eV": -0.4}, "Se 4p": {"electrons_per_atom": 4.8, "centre_eV": -1.61, "lower_mark_eV": -3.5, "upper_mark_eV": -0.5}}, "shares_within_0.3_eV_of_the_valence_band_top_percent": {"Se 4p": 70, "Mn 3d": 22, "Ac 5f": 3, "Ac 6d": 2, "the rest": 3}, "shares_within_0.3_eV_of_the_conduction_band_bottom_percent": {"Mn 3d": 55, "Ac 6d": 24, "Se 4p": 7, "Ac 5f": 3, "the rest": 11}, "shares_of_the_highest_filled_state_percent": {"Se 4p": 68, "Mn 3d": 27, "Ac 5f": 2, "Ac 6d": 1, "the rest": 3}, "shares_of_the_lowest_empty_state_percent": {"Mn 3d": 48, "Ac 6d": 31, "Se 4p": 6, "Ac 5f": 1, "the rest": 13}}, "structure": {"cell": {"a": 9.607, "b": 4.436, "c": 9.857, "beta": 102.46}, "sites": [["Rb", "2e", 0.1815, 0.25, 0.2181], ["Mn", "2e", 0.0781, 0.25, 0.5943], ["Ac", "2e", 0.6614, 0.25, 0.1562], ["Se", "2e", 0.1133, 0.25, 0.8506], ["Se", "2e", 0.5587, 0.25, 0.8389], ["Se", "2e", 0.8181, 0.25, 0.4823]], "relaxed_in": "r²SCAN+rVV10", "starting_structure": "a calculated one from the Alexandria database"}, "ground_state": {"method": "r²SCAN+rVV10", "program": "our DFT code", "energy_above_hull_meV_per_atom": 65, "magnetic_order": "antiferromagnetic"}, "notes_on_the_results": {"notes": ["Part of Ac 6d lies far down, among the s bands, which pull its lower mark down to −11.6 eV, and can pull its centre too, which comes out at −3.00 eV, so neither is given as a value.", "The highest energy at which Rb 4p holds most of the states is −10.09 eV, and the next band begins 5.85 eV above that."]}, "run_times": {"this_property": ["Our DFT code, r²SCAN+rVV10 single point with density of states (12 atoms, 54 k-points, 468-point k-mesh for the density of states, spin-polarised): 4.8 min on 16 vCPUs (Intel Xeon)."]}}